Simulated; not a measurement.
{"formula": "SrCuAuSi2", "space_group": "I-4m2", "property": "relaxed structure and formation energy", "method": {"name": "r²SCAN", "program": "our DFT code", "known_error": "On alloys and other crystals with few anions or none in our tests, it missed measured formation enthalpies by 0.05 eV per atom and volumes by 1.5% on average. Its competing phases and elements may have used any of our builds. Put on one zero, their energies agreed within 0.13 meV per atom in nine of ten, but about one magnetic run in fifty ended in another state."}, "notes": ["A learned potential took the relaxation's first steps, and DFT finished it. No distortion of lower symmetry was looked for, except any that an order of spins or orbitals brings, so the crystal may be unstable against one.", "The values with spin–orbit coupling rest on a further run, with no atom moved. All the others leave it out. In our tests on six compounds, our DFT code and VASP differed by 0.01 eV per atom on average in the coupling's effect on the formation energy.", "The hull is built from a list of measured and predicted phases of these elements, in the same method. Most of those were relaxed by a learned potential and then loosely by DFT, which in a few left the potential's cell as it was.", "In our tests the cohesive energies of 22 transition metals missed by 0.4 eV per atom on average, and a compound carries its elements' errors in proportion.", "The states at the Fermi level are averaged over about 0.1 eV.", "The formation energy is relative to fcc Sr (ferromagnetic in r²SCAN, unlike the real metal; the moments lower that metal by about 8 meV per Sr atom), fcc Cu, fcc Au and diamond Si.", "Our list of phases has no other structure of this formula, so none was compared."], "values": {"formation_energy_eV_per_atom": -0.453, "energy_above_hull_meV_per_atom": 34, "cohesive_energy_eV_per_atom": 4.14, "band_gap_eV": 0.0, "states_at_fermi_level_per_eV_per_atom": 0.3, "unenhanced_sommerfeld_coefficient_mJ_per_K2_per_mol_of_atoms": 0.7, "density_g_per_cm3": 7.23, "volume_Å3_per_atom": 18.56, "magnetic_order": "none", "formation_energy_with_spin_orbit_eV_per_atom": -0.466, "band_gap_with_spin_orbit_eV": 0.0, "states_at_fermi_level_with_spin_orbit_per_eV_per_atom": 0.3, "dimensions_of_bonding": 3, "is_polar": false, "nearest_neighbours_Å": {"Si–Si": 2.4, "Au–Si": 2.52, "Cu–Si": 2.52, "Sr–Si": 3.26}, "neighbours": {"Sr": "8 Si at 3.26 Å, 4 Cu at 3.32 Å and 4 Au at 3.32 Å [2 more Si at 3.86 Å]", "Cu": "4 Si at 2.52 Å, 4 Au at 3.03 Å and 4 Sr at 3.32 Å", "Au": "4 Si at 2.52 Å, 4 Cu at 3.03 Å and 4 Sr at 3.32 Å", "Si": "1 Si at 2.40 Å, 2 Cu at 2.52 Å, 2 Au at 2.52 Å and 4 Sr at 3.26 Å [1 more Sr at 3.86 Å]"}, "lowest_mixture_of_other_formulas": [{"formula": "Sr2AuSi3", "space_group": "Fmmm", "share_of_atoms": 0.4, "formation_energy_eV_per_atom": -0.692, "structure_is_from": "OQMD"}, {"formula": "SrCu9Si4", "space_group": "I4/mcm", "share_of_atoms": 0.311, "formation_energy_eV_per_atom": -0.243, "structure_is_from": "the Materials Project"}, {"formula": "SrAu3Si", "space_group": "P4/nmm", "share_of_atoms": 0.222, "formation_energy_eV_per_atom": -0.606, "structure_is_by_analogy": true}, {"formula": "Si", "share_of_atoms": 0.067}], "energy_above_that_mixture_meV_per_atom": 34}, "structure": {"cell": {"a": 4.282, "c": 10.125}, "sites": [["Sr", "2a", 0, 0, 0], ["Cu", "2c", 0, 0.5, 0.25], ["Au", "2d", 0, 0.5, 0.75], ["Si", "4e", 0, 0, 0.3812]], "relaxed_in": "r²SCAN", "before_relaxation": {"source": "a calculated one from the Open Quantum Materials Database", "space_group": "I-4m2", "cell": {"a": 4.31, "c": 10.157}, "sites": [["Sr", "2a", 0, 0, 0], ["Cu", "2c", 0, 0.5, 0.25], ["Au", "2d", 0, 0.5, 0.75], ["Si", "4e", 0, 0, 0.3817]]}}, "notes_on_the_results": {"notes": ["No lower state came from starting with parallel spins."]}, "run_times": {"relaxation_and_ground_state": ["The learned potential PET-MAD, first guess at the structure, which DFT may not use (5 atoms): 16 s on 4 vCPUs (AMD EPYC).", "Our DFT code, r²SCAN single point, 5 runs (5 atoms): from 7 s (128 k-points, spin-polarised) to 13 s (972 k-points) on 4 vCPUs (AMD EPYC), summing to 46 s.", "Our DFT code, r²SCAN relaxation, 2 runs (5 atoms, 5 steps): 10 s (400 k-points) and 21 s (972 k-points) on 4 vCPUs (AMD EPYC).", "Our DFT code, r²SCAN single point with band energies (5 atoms, 512 k-points, bands at 199 k-points): 19 s on 4 vCPUs (AMD EPYC).", "Our DFT code, r²SCAN single point with density of states (5 atoms, 243 k-points, 1,944-point k-mesh for the density of states): 13 s on 4 vCPUs (AMD EPYC).", "Our DFT code, r²SCAN+SOC single point with density of states (5 atoms, 243 k-points, 1,944-point k-mesh for the density of states): 13 s on 16 vCPUs (AMD EPYC).", "Together these used 12 vCPU-minutes."]}}